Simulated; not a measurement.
{"formula": "NbVW", "space_group": "P4/nmm", "property": "optical response and colour of a metal", "method": {"name": "r²SCAN", "program": "dft", "known_error": "In our tests on 21 metals, its reflectance near 633 nm missed the measured one by 4 percentage points in the median, but by 19 to 28 in copper, TiN and AuAl₂, and in an earlier test by 38 in VN."}, "notes": ["The spectrum is that of independent particles, without local fields or spin–orbit coupling. The free electrons' damping isn't calculated, but taken as 0.1 eV. The transitions between bands are smeared by 0.1 eV, and their lifetimes, which would smooth peaks and dips, are left out.", "A reflectance is a flat surface's at normal incidence, and the colour is that of its mirror reflection in daylight. They and ε are means over polarisations. The film is free-standing and has that mean ε, and the sunlight is AM1.5G. The sphere is far smaller than the wavelength, and a value for a range is a mean over photon energy.", "The lowest plasmon is taken as the first energy at which ε₁ rises through zero with an ε₂ under 2, or under 5 if that zero is sharp. The strongest peak of energy loss can lie far higher. Over 8 eV ε₁ often grazes zero, so the plasmon can be many eV wide, and another zero could have counted. Its energy hasn't been tested against measurement."], "caution": "The crystal's structure or ground state is in some doubt; see the notes after the results.", "structure": {"origin_choice": 2, "cell": {"a": 3.158, "c": 9.433}, "sites": [["Nb", "2c", 0.25, 0.25, 0.0927], ["V", "2c", 0.25, 0.25, 0.42], ["W", "2c", 0.25, 0.25, 0.734]], "relaxed_in": "r²SCAN", "starting_structure": "a calculated one from the Alexandria database"}, "values": {"unscreened_plasma_energy_of_free_electrons_eV": 6.36, "least_unscreened_plasma_energy_over_polarisations_eV": 4.5, "polarisation_of_plasmon_and_onset": "across c", "lowest_plasmon_eV": 14.6, "interband_onset_eV": null, "reflectance_percent": {"450 nm": 56, "550 nm": 60, "633 nm": 61, "650 nm": 61}, "permittivity_at_633_nm": {"ε1": -2.6, "ε2": 28}, "interband_ε2": {"0.5 eV": 106, "0.75 eV": 72, "1 eV": 35, "1.25 eV": 28, "1.5 eV": 27, "2 eV": 28, "3 eV": 20, "5 eV": 19}, "plasmonic_quality_−ε1/ε2_at_633_nm": 0.09, "colour_CIELAB": {"L*": 82, "a*": 0, "b*": 3, "C*": 3}, "sunlight_absorbed_by_an_opaque_piece_percent": 33, "daylight_through_a_10_nm_film_percent": 17, "width_of_hyperbolic_range_eV": 0.0, "absorption_of_a_small_sphere_in_water_um2_per_um3": {"400 to 700 nm": 11, "700 to 1350 nm": 4.2}, "mean_interband_ε2_from_800_to_2500_nm": 49}, "ground_state": {"method": "r²SCAN", "program": "dft", "energy_above_hull_meV_per_atom": 79, "magnetic_order": "none"}, "notes_on_the_results": {"notes": ["The free electrons' plasma energy is 6.36 eV (7.1 across c and 4.5 along c). The plasmon is given for light polarised across c, where the crystal conducts best. That polarisation's ε₁ first rises through zero at 3.42 eV, but with an ε₂ of 17 that is too damped to count as a plasmon. The lowest zero that is sharp, or has little loss, is the plasmon at 14.60 eV.", "Up to 8 eV, the mean ε₂ of the transitions between bands has a local peak of 22 at 4.6 eV. For light polarised across c, the ε₂ of the transitions between bands is already over 1 at 0.3 eV, the lowest energy that is looked at, so no onset is given. A clear window, in which it stays under 1 just above the plasmon, is looked for only where the plasmon lies under 5 eV.", "At 633 nm, depending on the polarisation, it reflects 60% across c and 63% along c, a contrast of 3 points.", "The absorption of a small sphere of it in water has no strong, clear peak between 0.5 and 5 eV, but rises to 25 μm² per μm³ by 5 eV. The sphere's plasmon needs ε₁ near −3.5 and a small ε₂.", "From 4.27 eV to 4.53 eV, ε₁ is negative for one polarisation and positive for another, and that is the widest of several such stretches. But to count as hyperbolic it has to be larger in size than ε₂ in both, and no such range is 0.05 eV wide. Within that stretch it comes nearest at 4.45 eV, where ε is −1.7 + 22i across c and 1.6 + 22i along c.", "The remaining notes are on the crystal's structure and ground state.", "Another structure of this formula, one built by analogy with a form of NbVCr, in space group Imma, lies 66 meV per atom below the crystal."]}, "run_times": {"this_property": ["r²SCAN single point with independent-particle optics (6 atoms, 588 k-points, 147-point k-mesh for the optics, 101 bands, k·p interpolation between the k-points): 61 s on 4 vCPUs (Intel Xeon)."]}}